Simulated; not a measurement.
{"material": "amorphous Si₇₀N₃₀ at 2.450 g/cm³", "family": "covalent amorphous films", "design": {"base": "Si", "second": "N", "second_percent": 30, "third": null, "third_percent": 0, "fourth": null, "fourth_percent": 0, "packing": 94}, "nominal_atomic_percent": {"N": 30.0, "Si": 70.0}, "method": "One cell of this glass, which learned potentials quenched from the melt and DFT then relaxed. One cell's values scatter about the glass's. Springs hindered gas molecules from forming while it was hot, and where there is Si they also hinder any O from bonding to C or H. The density is an input. So fast a quench leaves far more dangling bonds than a real film has, and the composition may really crystallise or unmix. VASP then calculated the cells in r²SCAN+rVV10 at one k-point, without spin. A cell counts as relaxed if no force is over 0.15 eV/Å. A learned potential proposes how the ions follow a strain or a field, and directions in which it slides are pinned. That can leave one cell's modulus a fifth too high. The moduli are Voigt's averages, an upper bound. Neighbours are counted within 0.4 Å of the sum of their covalent radii but not across four-membered rings, and their means are over the atoms other than hydrogen. The mean bond length averages each kind of bond's median, and leaves out bonds to hydrogen. The formation energy is from the elements' crystals and molecules, whose runs had their own cutoff and k-meshes, with no correction. The electrons' responses are plain r²SCAN's. The spectrum is of independent electrons on a finer mesh, with the empty bands raised by HSE06's shift. The index is at 633 nm, from ε∞ in a finite field, with that spectrum's dispersion. A defect's absorption can pull a cell's index below √ε∞.", "check_against_measurements": {"summary": "Against measurements on deposited films, at their measured densities, this method's mean error, and its root-mean-square error in a change, were: Young's modulus 15% high and 31% (9 cases, and 4 with no value); index 31% high and 76% (10 cases, and 7 with no value); dielectric constant κ 4% low and 23% (13 cases, and 1 with no value). Over amorphous materials of all sorts, they were 1% high and 2% for 50 bond lengths, and 1% high and 13% for 53 coordination numbers. The index did no better than predicting no change. No formation energy or thermal conductivity was compared.", "properties": {"Young's modulus": {"bar": "missed, with an error in a change of 31%, against a bar of 22% and 143% for predicting no change", "least_change_taken_as_resolved": "37%"}, "dielectric constant κ": {"bar": "missed, with an error in a change of 23%, against a bar of 15% and 40% for predicting no change", "least_change_taken_as_resolved": "27%"}, "mean bond length": {"bar": "missed, with an error in a change of 2.7% among films, against a bar of 2% and 22% for predicting no change", "least_change_taken_as_resolved": "4%"}, "mean coordination number": {"bar": "missed, with an error in a change of 13% (15% among films), against a bar of 10% and 69% for predicting no change", "least_change_taken_as_resolved": "17%"}}, "failed": {"refractive index": "an error in a change of 76%, against a bar of 3.5% and 18% for predicting no change"}}, "atoms_in_the_cell": {"N": 30, "Si": 70}, "density_g_per_cm3": 2.45, "youngs_modulus_gpa": 146.801, "mean_coordination": 3.68, "mean_bond_length_angstrom": 2.07, "formation_energy_ev_per_atom": -0.379, "pressure_gpa": -3.479, "bulk_modulus_gpa": 85.971, "shear_modulus_gpa": 60.392, "hse06_gap_between_levels_at_gamma_ev": 0.868, "failures": ["It gave no response to a field. The electrons didn't reach self-consistency."], "structure_from_the_learned_potential": {"cubic_cell_side_angstrom": 11.738, "positions_angstrom": {"N": [[10.752, 4.0, 7.431], [7.839, 0.812, 4.863], [11.125, 10.786, 6.644], [4.933, 2.829, 2.896], [1.849, 1.949, 9.49], [4.85, 3.486, 7.612], [9.091, 2.335, 0.204], [9.162, 10.135, 4.581], [3.766, 5.576, 6.238], [0.426, 4.282, 9.929], [9.109, 4.382, 9.799], [0.319, 1.553, 7.226], [10.744, 2.592, 2.564], [6.351, 3.05, 5.286], [9.29, 3.242, 5.028], [0.01, 11.383, 9.383], [1.941, 3.877, 7.51], [3.413, 4.291, 10.036], [5.102, 0.747, 5.113], [10.58, 0.894, 4.743], [2.025, 2.461, 2.676], [9.159, 0.277, 2.391], [6.812, 1.293, 7.526], [3.341, 2.909, 5.177], [7.817, 2.743, 2.743], [6.288, 4.711, 9.755], [7.818, 3.938, 7.417], [1.507, 0.575, 4.938], [0.48, 3.133, 5.036], [10.659, 2.122, 9.547]], "Si": [[2.772, 7.419, 3.996], [1.941, 3.677, 9.28], [8.463, 10.588, 1.59], [1.824, 10.105, 2.17], [1.135, 7.468, 11.153], [3.593, 2.555, 1.793], [3.92, 9.437, 10.269], [4.772, 4.648, 8.947], [10.892, 11.262, 10.93], [6.144, 10.701, 1.225], [2.783, 11.231, 11.348], [5.936, 8.992, 11.337], [1.892, 5.682, 0.751], [11.109, 7.723, 6.19], [0.303, 1.267, 8.926], [6.222, 3.827, 11.389], [6.434, 2.956, 7.049], [9.871, 9.686, 6.104], [8.603, 3.984, 11.471], [4.539, 0.594, 0.672], [8.102, 9.208, 3.494], [1.897, 2.241, 4.431], [0.29, 4.232, 11.725], [8.54, 9.091, 7.978], [7.745, 4.956, 8.831], [1.14, 6.134, 2.92], [0.011, 0.468, 5.918], [6.236, 5.923, 2.96], [5.7, 7.765, 6.619], [4.643, 6.445, 4.949], [9.407, 9.578, 11.333], [0.81, 0.032, 0.792], [0.589, 8.181, 1.673], [9.183, 1.967, 1.896], [10.728, 2.559, 4.305], [9.212, 6.4, 5.755], [4.453, 10.891, 4.795], [0.529, 2.323, 1.621], [10.619, 8.163, 8.509], [9.438, 1.333, 10.503], [5.142, 6.964, 0.972], [10.557, 7.478, 10.761], [3.838, 4.56, 0.041], [7.806, 2.508, 4.476], [9.213, 0.053, 4.151], [9.288, 4.197, 6.463], [5.541, 10.1, 6.686], [3.439, 3.919, 6.583], [7.235, 0.761, 9.246], [5.683, 9.667, 3.248], [7.749, 7.003, 7.496], [7.571, 10.077, 9.854], [1.554, 8.722, 5.539], [4.895, 2.363, 4.566], [6.369, 3.608, 2.162], [10.633, 3.796, 9.165], [6.603, 0.362, 6.025], [2.123, 10.77, 4.404], [2.6, 7.784, 9.265], [3.319, 0.996, 9.636], [10.594, 6.717, 2.474], [0.464, 3.23, 6.787], [3.988, 10.802, 8.328], [5.464, 1.686, 10.565], [3.826, 8.57, 2.249], [2.163, 9.434, 7.695], [10.144, 5.595, 0.48], [0.045, 10.161, 8.173], [8.436, 6.893, 3.591], [4.085, 6.503, 7.763]]}}, "structure_relaxed_by_dft": {"cubic_cell_side_angstrom": 11.738, "positions_angstrom": {"N": [[10.745, 3.999, 7.418], [7.846, 0.806, 4.857], [11.124, 10.796, 6.656], [4.934, 2.879, 2.902], [1.841, 1.963, 9.464], [4.861, 3.493, 7.63], [9.119, 2.296, 0.191], [9.171, 10.123, 4.583], [3.771, 5.587, 6.269], [0.413, 4.267, 9.923], [9.106, 4.362, 9.783], [0.32, 1.564, 7.226], [10.748, 2.576, 2.559], [6.356, 3.055, 5.287], [9.286, 3.242, 5.018], [0.012, 11.381, 9.378], [1.94, 3.891, 7.507], [3.406, 4.278, 10.057], [5.118, 0.748, 5.084], [10.588, 0.893, 4.742], [2.035, 2.452, 2.673], [9.173, 0.271, 2.392], [6.835, 1.289, 7.519], [3.35, 2.911, 5.189], [7.815, 2.737, 2.725], [6.289, 4.726, 9.8], [7.81, 3.96, 7.418], [1.508, 0.589, 4.952], [0.482, 3.138, 5.029], [10.654, 2.113, 9.539]], "Si": [[2.75, 7.427, 3.983], [1.937, 3.69, 9.275], [8.479, 10.587, 1.582], [1.759, 10.091, 2.223], [1.09, 7.469, 11.192], [3.611, 2.565, 1.789], [3.907, 9.47, 10.242], [4.768, 4.652, 8.975], [10.922, 11.242, 10.939], [6.16, 10.738, 1.193], [2.803, 11.279, 11.297], [5.909, 9.002, 11.322], [1.821, 5.678, 0.762], [11.127, 7.7, 6.213], [0.303, 1.269, 8.921], [6.294, 3.753, 11.367], [6.438, 2.961, 7.052], [9.883, 9.672, 6.108], [8.638, 3.943, 11.458], [4.544, 0.606, 0.669], [8.093, 9.21, 3.495], [1.903, 2.249, 4.434], [0.28, 4.17, 11.723], [8.57, 9.087, 7.99], [7.746, 4.976, 8.843], [1.113, 6.144, 2.927], [0.011, 0.475, 5.925], [6.251, 5.943, 2.995], [5.7, 7.748, 6.654], [4.616, 6.472, 4.968], [9.445, 9.549, 11.334], [0.847, 0.013, 0.785], [0.536, 8.199, 1.693], [9.192, 1.958, 1.887], [10.73, 2.561, 4.303], [9.212, 6.417, 5.753], [4.465, 10.89, 4.765], [0.535, 2.287, 1.625], [10.651, 8.16, 8.502], [9.446, 1.299, 10.489], [5.135, 7.002, 1.024], [10.53, 7.429, 10.737], [3.74, 4.532, 0.091], [7.804, 2.503, 4.47], [9.225, 0.047, 4.154], [9.283, 4.218, 6.445], [5.536, 10.077, 6.657], [3.447, 3.924, 6.595], [7.239, 0.758, 9.244], [5.68, 9.687, 3.2], [7.756, 7.018, 7.515], [7.601, 10.048, 9.873], [1.56, 8.733, 5.556], [4.904, 2.375, 4.565], [6.382, 3.657, 2.188], [10.624, 3.787, 9.149], [6.613, 0.353, 6.016], [2.127, 10.782, 4.434], [2.579, 7.786, 9.309], [3.306, 0.996, 9.566], [10.553, 6.734, 2.438], [0.466, 3.242, 6.777], [3.998, 10.826, 8.278], [5.44, 1.667, 10.524], [3.765, 8.609, 2.261], [2.191, 9.421, 7.704], [10.14, 5.569, 0.456], [0.08, 10.16, 8.167], [8.432, 6.892, 3.595], [4.066, 6.514, 7.812]]}}, "run_times": ["melt and quenches on learned NEPs in LAMMPS, and an anneal on PET-MAD-S 1.6, 6 runs (100 atoms): 3,527 to 4,687 s each on 4 vCPUs (AMD EPYC).", "r²SCAN+rVV10 relaxation in VASP, 6 runs (100 atoms): 649 to 1,143 s each on 16 vCPUs (AMD EPYC).", "r²SCAN response to a field in VASP, 3 runs (100 atoms): 1,635 to 2,442 s each on 16 vCPUs (AMD EPYC).", "r²SCAN+rVV10 force constants in VASP, 3 runs (100 atoms): 531 to 884 s each on 16 vCPUs (AMD EPYC).", "r²SCAN+rVV10 elastic constants in VASP, 6 runs (100 atoms): 870 to 2,268 s each on 16 vCPUs (AMD EPYC).", "HSE06 levels in VASP, 4 runs (100 atoms): 92 to 138 s each on 16 vCPUs (AMD EPYC).", "r²SCAN optical spectrum in VASP, 4 runs (100 atoms): 573 to 886 s each on 16 vCPUs (AMD EPYC).", "r²SCAN response to a field in VASP, with no result: 6,929 s on 16 vCPUs (AMD EPYC)."]}